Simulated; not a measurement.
{"material": "amorphous Mo₇₂Ti₁₆Nb₁₂", "nominal_atomic_percent": {"Mo": 72.0, "Nb": 12.0, "Ti": 16.0}, "how_its_cells_were_made": "The learned potential PET-MAD-S 1.6 cooled 6 melts of about 100 atoms (starting temperature 2100 to 2500 K) at 17 to 180 K/ps, with its pressure corrected to DFT's, to 45% of their starting temperature, and then to 300 K in a few ps. VASP, in r²SCAN at one k-point, without spin, then relaxed each glass's atoms and volume at 0 K. So fast a quench leaves more disorder than a real glass has, and the composition may really crystallise or unmix.", "cell": "Number 2 of 6. One cell's values scatter about the glass's.", "atoms_in_the_cell": {"Mo": 72, "Nb": 12, "Ti": 16}, "structure": {"method": "A learned potential's quench, relaxed in r²SCAN by VASP.", "cubic_cell_side_angstrom": 11.806, "positions_angstrom": {"Mo": [[8.43, 6.08, 1.88], [9.2, 0.94, 3.55], [10.78, 2.45, 1.88], [3.93, 0.29, 5.12], [1.47, 7.61, 6.95], [7.8, 8.74, 11.01], [10.92, 6.1, 6.81], [10.78, 4.91, 2.39], [9.49, 5.64, 4.56], [6.76, 7.95, 1.55], [4.55, 6.43, 1.08], [7.63, 3.25, 5.33], [9.55, 3.94, 7.13], [4.74, 1.24, 9.24], [8.71, 1.45, 0.43], [3.04, 3.33, 5.45], [9.08, 11.01, 11.08], [8.35, 3.41, 2.9], [1.65, 0.69, 10.01], [5.78, 10.1, 9.59], [8.18, 10.53, 5.26], [6.99, 8.0, 8.51], [2.8, 6.1, 8.75], [10.83, 11.68, 1.37], [1.19, 3.49, 2.96], [0.22, 7.55, 0.25], [7.39, 0.5, 9.19], [3.05, 3.98, 0.94], [10.78, 4.29, 9.46], [5.27, 2.8, 3.76], [1.1, 4.21, 7.19], [0.47, 0.52, 3.37], [1.16, 10.4, 5.46], [5.42, 4.67, 5.77], [6.05, 4.39, 1.32], [6.75, 0.75, 4.45], [6.63, 5.54, 3.68], [10.51, 11.66, 8.89], [9.74, 6.37, 11.42], [8.92, 8.22, 6.27], [2.33, 11.3, 1.01], [4.56, 7.78, 10.54], [0.23, 6.46, 9.37], [4.89, 0.13, 2.36], [10.21, 10.24, 3.74], [1.76, 6.24, 2.04], [9.01, 3.95, 0.09], [3.62, 9.18, 5.7], [10.78, 11.54, 6.0], [4.14, 8.44, 8.08], [0.55, 9.47, 2.43], [8.6, 10.06, 8.26], [11.57, 2.0, 7.87], [7.77, 5.82, 6.5], [5.54, 5.96, 8.26], [3.01, 1.82, 2.88], [11.19, 8.91, 7.65], [1.08, 10.86, 8.1], [1.99, 7.78, 4.06], [8.24, 8.11, 3.83], [6.82, 3.25, 8.0], [0.41, 10.44, 11.33], [1.78, 8.56, 9.8], [9.38, 7.05, 8.83], [2.6, 8.62, 0.81], [3.37, 10.61, 10.41], [3.56, 11.12, 7.7], [4.04, 3.86, 7.9], [5.02, 9.6, 0.98], [11.02, 7.35, 2.75], [10.62, 8.88, 10.14], [9.12, 2.33, 9.43]], "Nb": [[6.06, 7.83, 5.91], [10.7, 2.87, 4.92], [4.02, 1.69, 11.76], [9.72, 8.99, 1.13], [6.22, 11.71, 11.52], [1.86, 3.48, 9.93], [4.59, 4.62, 10.55], [6.61, 2.83, 10.73], [3.08, 10.27, 3.34], [8.62, 1.08, 6.84], [6.08, 10.7, 6.85], [5.84, 9.92, 3.92]], "Ti": [[3.6, 4.96, 3.46], [11.32, 8.26, 5.12], [2.53, 1.75, 7.68], [2.34, 6.14, 11.22], [4.59, 7.56, 3.45], [0.18, 4.47, 0.16], [1.29, 1.38, 5.51], [8.07, 4.95, 9.27], [3.38, 6.23, 6.09], [1.31, 1.82, 0.69], [6.91, 6.26, 11.15], [7.81, 10.87, 2.06], [6.58, 1.8, 1.66], [0.75, 5.52, 4.75], [5.39, 1.69, 6.7], [11.08, 1.77, 10.86]]}}, "density": {"method": "The volume that VASP's r²SCAN gave after the learned potential's quench.", "known_error": "Against 31 measured amorphous metals it was 3% high on average, and its root-mean-square error in a change was 9%.", "g_per_cm3": 8.87}, "resistivity": {"method": "Calculated by the Kubo–Greenwood formula, in r²SCAN without spin, by our plane-wave PAW DFT code, at 500 eV on a shifted 3×3×3 mesh. The formula's delta function is broadened to a half-width of 0.1 eV at 1/e of its height. The conductivity is averaged over the axes. The structure is VASP's relaxed one, with no thermal motion, so the temperature enters only by the Fermi function. Spin–orbit coupling, localisation beyond the cell, and a real sample's impurities, voids and surfaces are left out.", "known_error": "It narrowly missed our bar on 93 measured amorphous metals with under 40% of Mn, Fe and Co. It was about 10% low on average, and the root-mean-square error of the logarithm was 26% (32% among films), against 53% for one constant. By a split made afterwards, the 71 that are based on transition metals give 21% against 28%, with 83% of clearly different pairs in the right order, where our bar is 85%. All ten that measure over 300 µΩ cm came out at 0.4 to 0.7 of that. Only one of the 93 held nitrogen, and none was a boride or phosphide of an early transition metal.", "cautions": ["Some of these results are doubtful; see the notes after them."], "at_300_k_microohm_cm": 113.0, "at_other_broadenings_microohm_cm": {"0.05 eV": 114.0, "0.2 eV": 111.0, "0.4 eV": 107.0}, "notes_on_the_results": {"cautions": ["In this cell, the program found no broadening at which the conductivity is level at 300 K.", "Among the checked alloys that were calculated at 100 to 200 µΩ cm, one constant did as well as this method (22%), so a small difference from another such alloy may not be real."]}}, "density_of_states": {"method": "Our sums over the same levels, in r²SCAN without spin, by our plane-wave PAW DFT code, each broadened by exp(−x²/s²) with s = 0.15 eV, and counting both spins.", "known_error": "It wasn't checked against measurements. A measured Sommerfeld coefficient is larger than the bare one, by the electrons' coupling to vibrations and spins.", "at_the_fermi_level_per_ev_and_atom": 0.89}, "run_times": ["r²SCAN ground state and Kubo–Greenwood sums in our DFT code (100 atoms): 349 s on 16 vCPUs (AMD EPYC)."]}